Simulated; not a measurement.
{"formula": "Zr2Co2Ga", "space_group": "Immm", "property": "relaxed structure and formation energy", "method": {"name": "r²SCAN", "program": "dft", "known_error": "On magnetic metals in our tests, it missed measured formation enthalpies by 0.08 eV per atom and volumes by 2% on average. Its competing phases and elements may have used any of our builds. Put on one zero, their energies agreed within 0.13 meV per atom in nine of ten, but about one magnetic run in fifty ended in another state."}, "notes": ["A learned potential took the relaxation's first steps, and DFT finished it. No distortion of lower symmetry was looked for, except any that an order of spins or orbitals brings, so the crystal may be unstable against one.", "The hull is built from a list of measured and predicted phases of these elements, in the same method. Most of those were relaxed by a learned potential and then loosely by DFT, which in a few left the potential's cell as it was.", "In our tests the cohesive energies of 22 transition metals missed by 0.4 eV per atom on average, and a compound carries its elements' errors in proportion.", "The states at the Fermi level are averaged over about 0.1 eV.", "The formation energy is relative to ω-Zr (lower in r²SCAN than its usual form), ferromagnetic fcc Co (lower in r²SCAN than its usual form) and α-Ga.", "r²SCAN puts the magnetic metals Cr, Fe and Co too low in energy beside many of their compounds, so one that has been made can seem unstable, most of all where that element is among its competing phases. In our tests, the formation energies of CoSb, Co₂P, Zr₂Co, HfCo₂, FeGe, FeSi and Cr₃Si lay about 0.1 to 0.2 eV per atom above measured ones, but those of Pt's alloys with Cr or Fe (CrPt₃, FePt, FePt₃ and Fe₃Pt) lay about as far below.", "r²SCAN can give a metal moments that are too large, or that the real one lacks, and can choose the wrong order."], "caution": "Some of these results are doubtful; see the notes after them.", "structure": {"cell": {"a": 4.052, "b": 5.136, "c": 7.68}, "sites": [["Zr", "4i", 0, 0, 0.2919], ["Co", "4g", 0, 0.2823, 0], ["Ga", "2b", 0, 0.5, 0.5]], "relaxed_in": "r²SCAN", "before_relaxation": {"source": "a calculated one from the Alexandria database", "space_group": "Immm", "cell": {"a": 3.991, "b": 5.245, "c": 7.665}, "sites": [["Zr", "4i", 0, 0, 0.2963], ["Co", "4g", 0, 0.2722, 0], ["Ga", "2b", 0, 0.5, 0.5]]}}, "values": {"formation_energy_eV_per_atom": -0.394, "energy_above_hull_meV_per_atom": 52, "cohesive_energy_eV_per_atom": 5.13, "band_gap_eV": 0.0, "states_at_fermi_level_per_eV_per_atom": 0.67, "unenhanced_sommerfeld_coefficient_mJ_per_K2_per_mol_of_atoms": 1.57, "density_g_per_cm3": 7.69, "volume_Å3_per_atom": 15.98, "magnetic_order": "ferromagnetic", "kind_of_order_is_decided_in_this_method": true, "net_moment_μB_per_formula_unit": 1.56, "dimensions_of_bonding": 3, "is_polar": false, "nearest_neighbours_Å": {"Co–Co": 2.24, "Co–Ga": 2.49, "Zr–Co": 2.67}, "neighbours": {"Zr": "6 Co (2 at 2.67 and 4 at 2.81 Å), 4 Ga at 3.02 Å and 5 Zr (1 at 3.20 and 4 at 3.33 Å)", "Co": "1 Co at 2.24 Å, 2 Ga at 2.49 Å and 6 Zr (2 at 2.67 and 4 at 2.81 Å)", "Ga": "4 Co at 2.49 Å and 8 Zr at 3.02 Å"}, "lowest_mixture_of_other_formulas": [{"formula": "ZrCo", "space_group": "Pm-3m", "share_of_atoms": 0.4, "formation_energy_eV_per_atom": -0.318, "structure_is_from": "the Materials Project"}, {"formula": "Co2ZrGa", "space_group": "Fm-3m", "share_of_atoms": 0.4, "formation_energy_eV_per_atom": -0.434, "structure_is_from": "the Materials Project"}, {"formula": "ZrGa", "space_group": "I4_1/amd", "share_of_atoms": 0.2, "formation_energy_eV_per_atom": -0.724, "structure_is_from": "the Materials Project"}], "energy_above_that_mixture_meV_per_atom": 52}, "notes_on_the_results": {"notes": ["Learned potentials relaxed some other structures of this formula and put them higher, and DFT didn't calculate them, so one may still be lower. The nearest is in space group P4/mbm, and is estimated to lie about 30 meV per atom higher.", "The relaxed crystal is itself among the listed phases, one from Alexandria."]}, "run_times": {"relaxation_and_ground_state": ["The learned potential PET-OMat, first guess at the structure, which DFT may not use (5 atoms): 8 s on 4 vCPUs (AMD EPYC).", "r²SCAN single point, 14 runs: from 5 s (5 atoms, 128 k-points, spin-polarised) to 82 s (10 atoms, 720 k-points, spin-polarised) on 4 vCPUs, summing to 6.3 min.", "r²SCAN single point (20 atoms, 360 k-points, spin-polarised): 4 s on one H100 GPU.", "r²SCAN relaxation, 4 runs: from 12 s (5 atoms, 576 k-points, 7 steps) to 80 s (10 atoms, 240 k-points, spin-polarised, 7 steps) on 4 vCPUs, summing to 3.0 min.", "r²SCAN relaxation (20 atoms, 360 k-points, spin-polarised, 5 steps): 6 s on one H100 GPU.", "r²SCAN single point, 3 runs (spin-polarised, light settings): from 55 s (10 atoms, 288 k-points) to 81 s (5 atoms, 576 k-points) on 4 vCPUs (Intel Xeon), summing to 3.5 min.", "r²SCAN single point with band energies (5 atoms, 1,440 k-points, bands at 476 k-points, spin-polarised): 70 s on 4 vCPUs (Intel Xeon Platinum 8488C).", "Together these used 56 vCPU-minutes and 10 s of an H100."]}}